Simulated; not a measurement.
{"formula": "PrPdAl", "space_group": "P-62m", "property": "electric field gradients and quadrupole couplings", "method": {"name": "r²SCAN", "program": "our DFT code", "known_error": "In our tests on 74 crystals, 83 quadrupole couplings of various elements lay typically 10% from the measured ones, and within 25% four times in five, though small ones can be far off."}, "notes": ["The gradients are for atoms at rest. Vzz is the tensor's principal value of largest size. A coupling is the size of eQVzz/h, for the isotope's tabulated quadrupole moment Q (Stone, IAEA, INDC(NDS)-0833, 2021). A site's number counts its element's sites in the structure's order.", "In our tests on five metals of lanthanides with 4f in the core, each relaxed in both codes, our DFT code's and VASP's gradients at atoms other than the lanthanide and Pt differed by up to a quarter, and small ones and their asymmetries by more.", "Any hyperfine field from the 4f moments of Pr is left out.", "The remaining notes are on the crystal's structure and ground state.", "A real form can lie above another if it is made at high pressure or temperature. DFT can also misrank two forms, as r²SCAN puts rutile above anatase, and hcp Co above bcc.", "Pr is calculated as trivalent, with its 4f electrons held in the core, so their moment and levels are left out. Its PAW file is pslibrary's, regenerated with an added f projector that was set by agreement with VASP."], "caution": "Some of these results are doubtful; see the notes after them.", "values": {"sites": {"Pr": {"Vzz_1e21_V_per_m2": null}, "Pd1": {"Vzz_1e21_V_per_m2": -6.8, "asymmetry": 0.0, "isotope": "105Pd", "quadrupole_coupling_size_MHz": 108, "highest_NQR_line_MHz": 32.5}, "Pd2": {"Vzz_1e21_V_per_m2": 14.5, "asymmetry": 0.0, "isotope": "105Pd", "quadrupole_coupling_size_MHz": 232, "highest_NQR_line_MHz": 69.6}, "Al": {"Vzz_1e21_V_per_m2": -1.1, "asymmetry": 0.39, "Vzz_axis": "along c", "isotope": "27Al", "quadrupole_coupling_size_MHz": 3.9, "highest_NQR_line_MHz": 1.14}}}, "structure": {"cell": {"a": 7.249, "c": 4.252}, "sites": [["Pr", "3f", 0.421, 0, 0], ["Pd", "1a", 0, 0, 0], ["Pd", "2d", "1/3", "2/3", 0.5], ["Al", "3g", 0.775, 0, 0.5]], "relaxed_in": "r²SCAN", "starting_structure": "a calculated one from the Materials Project"}, "ground_state": {"method": "r²SCAN", "program": "our DFT code", "energy_above_hull_meV_per_atom": 8, "magnetic_order_without_4f_moments": "none"}, "notes_on_the_results": {"notes": ["In 10²¹ V/m², Vzz comes out as +11.6 (asymmetry 0.63) at Pr. That isn't given as a value, since the 4f electrons are frozen as a round shell, which leaves out their own gradient.", "By Löwdin's projections, Al's p orbital along the axis of Vzz holds 0.83 electrons, and the two across it 0.75 each on average. These counts move charge from anions to cations, so they compare only between sites with like neighbours, and to about 0.03 electron. In our tests an imbalance of under 0.2 electron followed the gradient poorly.", "The gradient at Pd1 and Pd2 is what is left of large parts that cancel. In our repeats of gradients over 0.3 × 10²¹ V/m² that passed our other checks, our DFT code's and VASP's sizes differed by over a quarter at 3 of 36 sites of Pd and 12 of 55 of Pt.", "At Pd1 and Pd2, a coarser mesh of k-points may change the gradient by up to a quarter, or by 0.04 × 10²¹ V/m² where it is small.", "The remaining notes are on the crystal's structure and ground state.", "The crystal lies 8 meV per atom above another structure of this formula, one built by analogy with a form of PrPtAl, in space group Pnma."]}, "run_times": {"this_property": ["Our DFT code, r²SCAN single point with electric field gradients (9 atoms, 2,736 k-points): 20 s on 16 vCPUs (AMD EPYC).", "Our DFT code, r²SCAN single point with electric field gradients (9 atoms, 1,215 k-points): 35 s on 4 vCPUs (AMD EPYC).", "Our DFT code, r²SCAN single point (9 atoms, 588 k-points): 32 s on 4 vCPUs (AMD EPYC).", "Together these used 9.8 vCPU-minutes."]}}